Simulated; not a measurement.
{"formula": "Ag2WO4", "space_group": "Pnnm", "property": "the gap and the moments in a hybrid functional", "method": {"name": "a hybrid functional, starting from the crystal as relaxed in r²SCAN", "program": "dft", "settings": {"hybrid": "r2SCAN0"}, "run_in": "r²SCAN0", "as_run": ["The DFT code calculated the crystal as relaxed in r²SCAN, with no atom moved, in r²SCAN0, which has 25% exact exchange at every range, with the rest of exchange and correlation from r²SCAN."], "in_general": "Bands and any moments are made self-consistent in the hybrid from the ground state's magnetic order, with atoms held and without spin–orbit coupling. The less a crystal screens, the more exact exchange it needs. In our tests against 125 nonmagnetic solids' measured gaps, HSE06 was mostly nearer where PBE0 gave under 5 eV, which averaged 0.5 too wide. PBE0 was nearer above. Beyond 6.5 eV both fell short. The DFT code gives the levels and the moments, and our own scripts find the band edges among them."}, "notes": ["The DFT code calculated the crystal as relaxed in r²SCAN, with no atom moved, in r²SCAN0, which has 25% exact exchange at every range, with the rest of exchange and correlation from r²SCAN."], "structure": {"cell": {"a": 6.169, "b": 10.136, "c": 12.125}, "sites": [["Ag", "2a", 0, 0, 0], ["Ag", "2c", 0, 0.5, 0], ["Ag", "4e", 0, 0, 0.2818], ["Ag", "8h", 0.0117, 0.2456, 0.1491], ["W", "4f", 0, 0.5, 0.3558], ["W", "4g", 0.4858, 0.7262, 0], ["O", "4g", 0.2961, 0.3896, 0], ["O", "4g", 0.3391, 0.916, 0], ["O", "8h", 0.1655, 0.6535, 0.3896], ["O", "8h", 0.1823, 0.1748, 0.3867], ["O", "8h", 0.1857, 0.4228, 0.2637]], "relaxed_in": "r²SCAN", "starting_structure": "a calculated one from the Materials Project"}, "values": {"band_gap_by_r²SCAN0_in_eV": 3.93}, "notes_on_the_results": {"notes": ["Band gap (r²SCAN0): 3.93 eV, indirect, from Γ to the zone-boundary point k = (0, 0.5, 0). The least direct gap is 3.96 eV, at a point near k = (0, 0.39, 0). r²SCAN's own gap is 1.87 eV, from a point near k = (0, 0.26, 0) to the zone-boundary point k = (0, 0.5, 0), and its least direct gap is 1.89 eV. Here k is in the reciprocal axes of the conventional cell."]}, "run_times": {"this_calculation": ["r²SCAN0 single point with band energies (56 atoms, 8 k-points, bands at 6 k-points): 61 s on 32 vCPUs (AMD EPYC)."]}}